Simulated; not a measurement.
{"formula": "C4H5N9Zn", "space_group": "P2_1/c", "property": "one free layer's structure and bands, and the energy to peel it off the crystal", "method": {"name": "r²SCAN+rVV10, with HSE06 for the gap that is marked so", "program": "dft", "known_error": "In our tests its exfoliation energies lay within the wide scatter of measurements for three crystals and 35% under the one measurement for a fourth, the gaps of 11 monolayers were on average a fifth narrower than tunnelling spectra give on a substrate (which itself narrows them), and the ionisation energies of three dichalcogenides were within 0.15 eV of the usual values on a substrate, so that with the narrow gaps their affinities came out 0.4 to 0.6 eV too large, while wide-gap BN's ionisation energy was 1.5 eV too small. Those tests were all without HSE06."}, "notes": ["Energies are for each Å² that the layer has in the crystal.", "The layers touch through hydrogen atoms and may be held by hydrogen bonds, which hold none of the crystals in our tests.", "X lies along the layer's a, and Y along its b.", "The layer's values leave out spin–orbit coupling.", "The shortest contact between the crystal's layers is N–H.", "The layer was relaxed with about 14 Å of vacuum between its images, keeping its symmetry, and wasn't tested for distortions or unstable vibrations.", "The space group and the ground state are the bulk crystal's, as are the sizes of the errors in the later notes, though their warnings about the method hold for the layer too.", "The remaining notes are on the crystal's structure and ground state.", "The gap in r²SCAN+rVV10 is typically 20 to 30% too narrow, by our tests."], "caution": "Some of these results are doubtful; see the notes after them.", "structure": {"free_layer": {"layer_group_in_its_standard_setting": "p2_1/b11", "cell": {"a": 10.436, "b": 12.024, "gamma": 90.0}, "columns": ["element", "x", "y", "height_Å"], "atoms": [["Zn", 0.4393, 0.857, -0.502], ["Zn", 0.9393, 0.643, -0.502], ["Zn", 0.0607, 0.357, 0.502], ["Zn", 0.5607, 0.143, 0.502], ["C", 0.4474, 0.2935, -2.016], ["C", 0.9474, 0.2065, -2.016], ["C", 0.4014, 0.1766, -1.891], ["C", 0.9014, 0.3234, -1.891], ["C", 0.1627, 0.7822, -0.861], ["C", 0.6627, 0.7178, -0.861], ["C", 0.092, 0.8751, -0.203], ["C", 0.592, 0.6249, -0.203], ["C", 0.408, 0.3751, 0.203], ["C", 0.908, 0.1249, 0.203], ["C", 0.3373, 0.2822, 0.861], ["C", 0.8373, 0.2178, 0.861], ["C", 0.0986, 0.6766, 1.891], ["C", 0.5986, 0.8234, 1.891], ["C", 0.0526, 0.7935, 2.016], ["C", 0.5526, 0.7065, 2.016], ["N", 0.2917, 0.1344, -2.35], ["N", 0.7917, 0.3656, -2.35], ["N", 0.2905, 0.0286, -1.952], ["N", 0.7905, 0.4714, -1.952], ["N", 0.197, 0.6223, -1.759], ["N", 0.697, 0.8777, -1.759], ["N", 0.3068, 0.6691, -1.584], ["N", 0.8068, 0.8309, -1.584], ["N", 0.1044, 0.6916, -1.325], ["N", 0.6044, 0.8084, -1.325], ["N", 0.395, 0.0084, -1.271], ["N", 0.895, 0.4916, -1.271], ["N", 0.468, 0.0999, -1.218], ["N", 0.968, 0.4001, -1.218], ["N", 0.2881, 0.7702, -1.012], ["N", 0.7881, 0.7298, -1.012], ["N", 0.0017, 0.1711, -0.734], ["N", 0.5017, 0.3289, -0.734], ["N", 0.4983, 0.6711, 0.734], ["N", 0.9982, 0.8289, 0.734], ["N", 0.2119, 0.2702, 1.012], ["N", 0.7119, 0.2298, 1.012], ["N", 0.032, 0.5999, 1.218], ["N", 0.532, 0.9001, 1.218], ["N", 0.105, 0.5084, 1.271], ["N", 0.605, 0.9916, 1.271], ["N", 0.3956, 0.1916, 1.325], ["N", 0.8956, 0.3084, 1.325], ["N", 0.1932, 0.1691, 1.584], ["N", 0.6932, 0.3309, 1.584], ["N", 0.303, 0.1223, 1.759], ["N", 0.803, 0.3777, 1.759], ["N", 0.2095, 0.5286, 1.952], ["N", 0.7095, 0.9714, 1.952], ["N", 0.2083, 0.6344, 2.35], ["N", 0.7083, 0.8656, 2.35], ["H", 0.0238, 0.2025, -2.761], ["H", 0.5238, 0.2975, -2.761], ["H", 0.3684, 0.3464, -2.358], ["H", 0.8684, 0.1536, -2.358], ["H", 0.0395, 0.9204, -0.976], ["H", 0.5395, 0.5796, -0.976], ["H", 0.0749, 0.1172, -0.886], ["H", 0.5749, 0.3827, -0.886], ["H", 0.3397, 0.4323, -0.272], ["H", 0.8397, 0.0678, -0.272], ["H", 0.1603, 0.9323, 0.272], ["H", 0.6603, 0.5677, 0.272], ["H", 0.4251, 0.6173, 0.886], ["H", 0.9251, 0.8828, 0.886], ["H", 0.4605, 0.4204, 0.976], ["H", 0.9605, 0.0796, 0.976], ["H", 0.1316, 0.8464, 2.358], ["H", 0.6316, 0.6536, 2.358], ["H", 0.4762, 0.7025, 2.761], ["H", 0.9762, 0.7975, 2.761]], "relaxed_in": "r²SCAN+rVV10"}, "bulk_crystal": {"cell": {"a": 7.669, "b": 13.681, "c": 10.192, "beta": 129.6}, "sites": [["Zn", "4e", 0.0185, 0.1363, 0.4586], ["C", "4e", 0.016, 0.7462, 0.7954], ["C", "4e", 0.2111, 0.6958, 0.8259], ["C", "4e", 0.4375, 0.571, 0.3167], ["C", "4e", 0.4578, 0.6633, 0.4025], ["N", "4e", 0.0784, 0.2287, 0.634], ["N", "4e", 0.0969, 0.1818, 0.3172], ["N", "4e", 0.246, 0.5472, 0.1635], ["N", "4e", 0.2548, 0.2085, 0.2075], ["N", "4e", 0.2819, 0.0418, 0.6305], ["N", "4e", 0.2647, 0.1548, 0.316], ["N", "4e", 0.3088, 0.7383, 0.2748], ["N", "4e", 0.4104, 0.5002, 0.6224], ["N", "4e", 0.4871, 0.0699, 0.7587], ["H", "4e", 0.1506, 0.6304, 0.7458], ["H", "4e", 0.3324, 0.671, 0.9583], ["H", "4e", 0.3954, 0.721, 0.7493], ["H", "4e", 0.3651, 0.1854, 0.0093], ["H", "4e", 0.4034, 0.6481, 0.477]], "relaxed_in": "r²SCAN+rVV10", "starting_structure": "a measured one from the Crystallography Open Database"}}, "values": {"exfoliation_energy_meV_per_Å2": null, "exfoliation_energy_without_relaxing_the_layer_meV_per_Å2": 30.8, "layer_band_gap_eV": null, "layer_spacing_in_the_crystal_Å": 5.91, "shortest_contact_between_layers_Å": 2.28}, "ground_state": {"method": "r²SCAN+rVV10", "program": "dft", "energy_above_hull_meV_per_atom": 242, "magnetic_order": "none"}, "notes_on_the_results": {"notes": ["The state of the free layer is in doubt, since its cell was still changing at our limit on its steps. So the relaxed layer's figures are unreliable, and none is given as a value. Its structure is given as its runs left it.", "The layer changes its shape when it's freed, with atoms moving by up to 2.9 Å.", "The layer's gap comes out indirect, with its valence top at Γ and its conduction bottom at X, but by under 0.1 eV, too little for the method to settle.", "In HSE06, by the DFT code, at the same positions and without spin–orbit coupling, the layer's gap is 5.70 eV, direct or nearly so. The crystal's gap in HSE06 is 5.62 eV."]}, "run_times": {"this_property": ["r²SCAN+rVV10 single point, 5 runs (76 atoms): from 16 s (30 k-points) to 33 s (6 k-points, cell with vacuum) on 16 vCPUs (AMD EPYC), summing to 1.8 min.", "r²SCAN+rVV10 relaxation in a fixed cell, 11 runs (76 atoms, 6 k-points, cell with vacuum): from 59 s (11 steps) to 2.0 min (22 steps) on 16 vCPUs (AMD EPYC), summing to 14 min.", "r²SCAN+rVV10 single point with band energies, 2 runs (76 atoms, 6 k-points, cell with vacuum): 64 s (bands at 20 k-points) and 89 s (bands at 35 k-points) on 16 vCPUs (AMD EPYC).", "HSE06 single point (76 atoms, 4 k-points, cell with vacuum): 82 s on 32 vCPUs (AMD EPYC).", "HSE06 single point with band energies (76 atoms, 8 k-points, bands at 1 k-point): 32 s on 32 vCPUs (AMD EPYC).", "Together these used 5.9 vCPU-hours."]}}